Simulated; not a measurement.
{"formula": "Ca2V2O7", "space_group": "P-1", "property": "shifts of the vibrations at Γ with pressure", "method": {"name": "harmonic modes at Γ, from force constants by perturbation theory in r²SCAN, in cells with 2% less and more volume, with the shape and atoms relaxed", "program": "The DFT code, with our own scripts for the modes and their slopes", "known_error": "In our tests on 14 insulators without moments, half of 62 measured slopes, all under 10 cm⁻¹ per GPa, were met within 0.4, and nine in ten within 1.1."}, "notes": ["A Grüneisen parameter is −d ln ν/d ln V, and a slope is that times the frequency over the bulk modulus, both at zero pressure and 0 K.", "In our tests, two codes' Grüneisen parameters differed by up to 0.15 for lines above 170 cm⁻¹, and mostly by up to 0.4 for those from 90 to 150, and none under 90 was compared. For a line near 90 cm⁻¹ that pressure softens fast, they were −5.9 and −4.4.", "Polar modes are taken at their transverse frequencies.", "The cell's angles change too, so the axes' changes needn't add up to the volume's.", "The remaining notes are on the crystal's structure and ground state.", "In our tests on thirteen oxides of pentavalent V, the gap in r²SCAN was from 13% narrower than the measured one to 30% wider, and more often wider."], "values": {"highest_mode_slope_cm-1_per_GPa": 7.4, "highest_mode_gruneisen_parameter": 0.54, "least_gruneisen_parameter_of_modes_from_50_cm-1": null, "modes": [{"frequency_cm-1": 63, "symmetry": "Au", "allowed_in": "infrared", "gruneisen_parameter": -2.5, "slope_cm-1_per_GPa": -2.3, "kinetic_energy_and_motion": "Ca 50%, O 35%, V 15%"}, {"frequency_cm-1": 75, "symmetry": "Ag", "allowed_in": "Raman", "gruneisen_parameter": null, "slope_cm-1_per_GPa": null, "kinetic_energy_and_motion": "Ca 52%, O 28%, V 19%"}, {"frequency_cm-1": 85, "symmetry": "Ag", "allowed_in": "Raman", "gruneisen_parameter": -1.2, "slope_cm-1_per_GPa": -1.5, "kinetic_energy_and_motion": "O 52%, Ca 44%"}, {"frequency_cm-1": 116, "symmetry": "Au", "allowed_in": "infrared", "gruneisen_parameter": null, "slope_cm-1_per_GPa": null, "kinetic_energy_and_motion": "O 42%, Ca 39%, V 18%"}, {"frequency_cm-1": 121, "symmetry": "Ag", "allowed_in": "Raman", "gruneisen_parameter": -0.5, "slope_cm-1_per_GPa": -0.9, "kinetic_energy_and_motion": "O 55%, V 24%, Ca 21%"}, {"frequency_cm-1": 139, "symmetry": "Ag", "allowed_in": "Raman", "gruneisen_parameter": 0.3, "slope_cm-1_per_GPa": 0.6, "kinetic_energy_and_motion": "O 47%, V 37%, Ca 16%"}, {"frequency_cm-1": 142, "symmetry": "Au", "allowed_in": "infrared", "gruneisen_parameter": 0.6, "slope_cm-1_per_GPa": 1.1, "kinetic_energy_and_motion": "O 44%, V 31%, Ca 25%"}, {"frequency_cm-1": 149, "symmetry": "Ag", "allowed_in": "Raman", "gruneisen_parameter": 1.3, "slope_cm-1_per_GPa": 2.8, "kinetic_energy_and_motion": "O 57%, V 24%, Ca 19%"}, {"frequency_cm-1": 162, "symmetry": "Ag", "allowed_in": "Raman", "gruneisen_parameter": 0.3, "slope_cm-1_per_GPa": 0.7, "kinetic_energy_and_motion": "Ca 40%, O 34%, V 25%"}, {"frequency_cm-1": 163, "symmetry": "Au", "allowed_in": "infrared", "gruneisen_parameter": 0.4, "slope_cm-1_per_GPa": 0.9, "kinetic_energy_and_motion": "O 58%, V 24%, Ca 18%"}, {"frequency_cm-1": 168, "symmetry": "Ag", "allowed_in": "Raman", "gruneisen_parameter": -0.4, "slope_cm-1_per_GPa": -1.0, "kinetic_energy_and_motion": "O 83%"}, {"frequency_cm-1": 173, "symmetry": "Au", "allowed_in": "infrared", "gruneisen_parameter": 0.05, "slope_cm-1_per_GPa": 0.1, "kinetic_energy_and_motion": "O 65%, Ca 29%"}, {"frequency_cm-1": 176, "symmetry": "Au", "allowed_in": "infrared", "gruneisen_parameter": 0.74, "slope_cm-1_per_GPa": 1.9, "kinetic_energy_and_motion": "O 46%, Ca 29%, V 25%"}, {"frequency_cm-1": 177, "symmetry": "Ag", "allowed_in": "Raman", "gruneisen_parameter": -0.04, "slope_cm-1_per_GPa": -0.1, "kinetic_energy_and_motion": "O 41%, Ca 34%, V 25%"}, {"frequency_cm-1": 191, "symmetry": "Ag", "allowed_in": "Raman", "gruneisen_parameter": 1.67, "slope_cm-1_per_GPa": 4.6, "kinetic_energy_and_motion": "O 43%, Ca 42%"}, {"frequency_cm-1": 195, "symmetry": "Au", "allowed_in": "infrared", "gruneisen_parameter": 1.41, "slope_cm-1_per_GPa": 4.0, "kinetic_energy_and_motion": "Ca 45%, O 39%, V 15%"}, {"frequency_cm-1": 201, "symmetry": "Ag", "allowed_in": "Raman", "gruneisen_parameter": 0.85, "slope_cm-1_per_GPa": 2.5, "kinetic_energy_and_motion": "O 57%, Ca 36%"}, {"frequency_cm-1": 216, "symmetry": "Au", "allowed_in": "infrared", "gruneisen_parameter": 2.94, "slope_cm-1_per_GPa": 9.2, "kinetic_energy_and_motion": "Ca 53%, O 25%, V 22%"}, {"frequency_cm-1": 218, "symmetry": "Au", "allowed_in": "infrared", "gruneisen_parameter": 0.74, "slope_cm-1_per_GPa": 2.3, "kinetic_energy_and_motion": "O 50%, Ca 38%"}, {"frequency_cm-1": 223, "symmetry": "Au", "allowed_in": "infrared", "gruneisen_parameter": 0.83, "slope_cm-1_per_GPa": 2.7, "kinetic_energy_and_motion": "O 74%, Ca 16%"}, {"frequency_cm-1": 224, "symmetry": "Ag", "allowed_in": "Raman", "gruneisen_parameter": 2.24, "slope_cm-1_per_GPa": 7.2, "kinetic_energy_and_motion": "Ca 53%, O 26%, V 21%"}, {"frequency_cm-1": 234, "symmetry": "Ag", "allowed_in": "Raman", "gruneisen_parameter": 0.37, "slope_cm-1_per_GPa": 1.2, "kinetic_energy_and_motion": "Ca 50%, O 37%"}, {"frequency_cm-1": 246, "symmetry": "Ag", "allowed_in": "Raman", "gruneisen_parameter": 1.64, "slope_cm-1_per_GPa": 5.8, "kinetic_energy_and_motion": "Ca 52%, O 38%"}, {"frequency_cm-1": 248, "symmetry": "Au", "allowed_in": "infrared", "gruneisen_parameter": 1.22, "slope_cm-1_per_GPa": 4.4, "kinetic_energy_and_motion": "Ca 44%, O 39%, V 17%"}, {"frequency_cm-1": 255, "symmetry": "Ag", "allowed_in": "Raman", "gruneisen_parameter": 1.43, "slope_cm-1_per_GPa": 5.3, "kinetic_energy_and_motion": "Ca 40%, O 34%, V 26%"}, {"frequency_cm-1": 264, "symmetry": "Au", "allowed_in": "infrared", "gruneisen_parameter": 1.53, "slope_cm-1_per_GPa": 5.8, "kinetic_energy_and_motion": "Ca 55%, O 37%"}, {"frequency_cm-1": 280, "symmetry": "Ag", "allowed_in": "Raman", "gruneisen_parameter": 1.11, "slope_cm-1_per_GPa": 4.5, "kinetic_energy_and_motion": "O 58%, Ca 26%, V 17%"}, {"frequency_cm-1": 286, "symmetry": "Ag", "allowed_in": "Raman", "gruneisen_parameter": 1.03, "slope_cm-1_per_GPa": 4.3, "kinetic_energy_and_motion": "O 74%"}, {"frequency_cm-1": 292, "symmetry": "Au", "allowed_in": "infrared", "gruneisen_parameter": 1.76, "slope_cm-1_per_GPa": 7.4, "kinetic_energy_and_motion": "O 56%, Ca 36%"}, {"frequency_cm-1": 295, "symmetry": "Ag", "allowed_in": "Raman", "gruneisen_parameter": 0.56, "slope_cm-1_per_GPa": 2.4, "kinetic_energy_and_motion": "O 53%, V 24%, Ca 23%"}, {"frequency_cm-1": 305, "symmetry": "Au", "allowed_in": "infrared", "gruneisen_parameter": 0.21, "slope_cm-1_per_GPa": 0.9, "kinetic_energy_and_motion": "O 81%"}, {"frequency_cm-1": 314, "symmetry": "Au", "allowed_in": "infrared", "gruneisen_parameter": 1.08, "slope_cm-1_per_GPa": 4.9, "kinetic_energy_and_motion": "O 71%, Ca 21%"}, {"frequency_cm-1": 330, "symmetry": "Ag", "allowed_in": "Raman", "gruneisen_parameter": 0.77, "slope_cm-1_per_GPa": 3.7, "kinetic_energy_and_motion": "O 57%, V 36%"}, {"frequency_cm-1": 339, "symmetry": "Ag", "allowed_in": "Raman", "gruneisen_parameter": 0.34, "slope_cm-1_per_GPa": 1.7, "kinetic_energy_and_motion": "O 86%"}, {"frequency_cm-1": 340, "symmetry": "Au", "allowed_in": "infrared", "gruneisen_parameter": 0.3, "slope_cm-1_per_GPa": 1.5, "kinetic_energy_and_motion": "O 89%"}, {"frequency_cm-1": 353, "symmetry": "Au", "allowed_in": "infrared", "gruneisen_parameter": -0.29, "slope_cm-1_per_GPa": -1.5, "kinetic_energy_and_motion": "O 81%, V 17%"}, {"frequency_cm-1": 364, "symmetry": "Ag", "allowed_in": "Raman", "gruneisen_parameter": 0.66, "slope_cm-1_per_GPa": 3.5, "kinetic_energy_and_motion": "O 81%"}, {"frequency_cm-1": 381, "symmetry": "Au", "allowed_in": "infrared", "gruneisen_parameter": 0.67, "slope_cm-1_per_GPa": 3.7, "kinetic_energy_and_motion": "O 88%"}, {"frequency_cm-1": 384, "symmetry": "Ag", "allowed_in": "Raman", "gruneisen_parameter": 0.54, "slope_cm-1_per_GPa": 3.0, "kinetic_energy_and_motion": "O 92%"}, {"frequency_cm-1": 386, "symmetry": "Au", "allowed_in": "infrared", "gruneisen_parameter": 0.45, "slope_cm-1_per_GPa": 2.5, "kinetic_energy_and_motion": "O 88%"}, {"frequency_cm-1": 400, "symmetry": "Ag", "allowed_in": "Raman", "gruneisen_parameter": 0.4, "slope_cm-1_per_GPa": 2.3, "kinetic_energy_and_motion": "O 87%"}, {"frequency_cm-1": 408, "symmetry": "Au", "allowed_in": "infrared", "gruneisen_parameter": 0.38, "slope_cm-1_per_GPa": 2.2, "kinetic_energy_and_motion": "O 86%"}, {"frequency_cm-1": 409, "symmetry": "Ag", "allowed_in": "Raman", "gruneisen_parameter": 0.99, "slope_cm-1_per_GPa": 5.9, "kinetic_energy_and_motion": "O 78%, V 18%"}, {"frequency_cm-1": 415, "symmetry": "Au", "allowed_in": "infrared", "gruneisen_parameter": 0.63, "slope_cm-1_per_GPa": 3.8, "kinetic_energy_and_motion": "O 93%"}, {"frequency_cm-1": 424, "symmetry": "Ag", "allowed_in": "Raman", "gruneisen_parameter": 0.55, "slope_cm-1_per_GPa": 3.4, "kinetic_energy_and_motion": "O 89%"}, {"frequency_cm-1": 450, "symmetry": "Au", "allowed_in": "infrared", "gruneisen_parameter": 1.39, "slope_cm-1_per_GPa": 9.0, "kinetic_energy_and_motion": "O 95%"}, {"frequency_cm-1": 454, "symmetry": "Ag", "allowed_in": "Raman", "gruneisen_parameter": 0.76, "slope_cm-1_per_GPa": 5.0, "kinetic_energy_and_motion": "O 82%, V 17%"}, {"frequency_cm-1": 539, "symmetry": "Ag", "allowed_in": "Raman", "gruneisen_parameter": 0.72, "slope_cm-1_per_GPa": 5.6, "kinetic_energy_and_motion": "O 94%; stretches V–O"}, {"frequency_cm-1": 571, "symmetry": "Au", "allowed_in": "infrared", "gruneisen_parameter": -0.12, "slope_cm-1_per_GPa": -1.0, "kinetic_energy_and_motion": "O 83%, V 17%; stretches V–O"}, {"frequency_cm-1": 657, "symmetry": "Au", "allowed_in": "infrared", "gruneisen_parameter": 0.26, "slope_cm-1_per_GPa": 2.4, "kinetic_energy_and_motion": "O 69%, V 31%; stretches V–O"}, {"frequency_cm-1": 714, "symmetry": "Ag", "allowed_in": "Raman", "gruneisen_parameter": null, "slope_cm-1_per_GPa": null, "kinetic_energy_and_motion": "O 90%; stretches V–O"}, {"frequency_cm-1": 770, "symmetry": "Au", "allowed_in": "infrared", "gruneisen_parameter": 0.83, "slope_cm-1_per_GPa": 9.2, "kinetic_energy_and_motion": "O 66%, V 34%; stretches V–O"}, {"frequency_cm-1": 777, "symmetry": "Ag", "allowed_in": "Raman", "gruneisen_parameter": 0.57, "slope_cm-1_per_GPa": 6.3, "kinetic_energy_and_motion": "O 65%, V 35%; stretches V–O"}, {"frequency_cm-1": 795, "symmetry": "Au", "allowed_in": "infrared", "gruneisen_parameter": 0.39, "slope_cm-1_per_GPa": 4.5, "kinetic_energy_and_motion": "O 71%, V 29%; stretches V–O"}, {"frequency_cm-1": 797, "symmetry": "Ag", "allowed_in": "Raman", "gruneisen_parameter": 0.68, "slope_cm-1_per_GPa": 7.9, "kinetic_energy_and_motion": "O 74%, V 25%; stretches V–O"}, {"frequency_cm-1": 826, "symmetry": "Au", "allowed_in": "infrared", "gruneisen_parameter": 0.45, "slope_cm-1_per_GPa": 5.4, "kinetic_energy_and_motion": "O 66%, V 34%; stretches V–O"}, {"frequency_cm-1": 863, "symmetry": "Ag", "allowed_in": "Raman", "gruneisen_parameter": 0.4, "slope_cm-1_per_GPa": 5.0, "kinetic_energy_and_motion": "O 77%, V 22%; stretches V–O"}, {"frequency_cm-1": 865, "symmetry": "Au", "allowed_in": "infrared", "gruneisen_parameter": 0.27, "slope_cm-1_per_GPa": 3.4, "kinetic_energy_and_motion": "O 93%; stretches V–O"}, {"frequency_cm-1": 869, "symmetry": "Ag", "allowed_in": "Raman", "gruneisen_parameter": 0.44, "slope_cm-1_per_GPa": 5.6, "kinetic_energy_and_motion": "O 69%, V 31%; stretches V–O"}, {"frequency_cm-1": 886, "symmetry": "Ag", "allowed_in": "Raman", "gruneisen_parameter": 0.16, "slope_cm-1_per_GPa": 2.1, "kinetic_energy_and_motion": "O 81%, V 19%; stretches V–O"}, {"frequency_cm-1": 886, "symmetry": "Au", "allowed_in": "infrared", "gruneisen_parameter": 0.4, "slope_cm-1_per_GPa": 5.1, "kinetic_energy_and_motion": "O 87%; stretches V–O"}, {"frequency_cm-1": 931, "symmetry": "Au", "allowed_in": "infrared", "gruneisen_parameter": 0.58, "slope_cm-1_per_GPa": 7.8, "kinetic_energy_and_motion": "O 68%, V 31%; stretches V–O"}, {"frequency_cm-1": 945, "symmetry": "Ag", "allowed_in": "Raman", "gruneisen_parameter": 0.54, "slope_cm-1_per_GPa": 7.4, "kinetic_energy_and_motion": "O 81%, V 19%; stretches V–O"}], "bulk_modulus_GPa": 69, "percent_change_of_axes_for_1_percent_of_volume": {"a": 0.26, "b": 0.45, "c": 0.39}}, "structure": {"cell": {"a": 6.662, "b": 6.943, "c": 7.023, "alpha": 85.81, "beta": 63.82, "gamma": 82.68}, "sites": [["Ca", "2i", 0.2361, 0.4482, 0.2375], ["Ca", "2i", 0.244, 0.841, 0.8292], ["V", "2i", 0.2246, 0.9493, 0.3447], ["V", "2i", 0.3021, 0.3334, 0.7338], ["O", "2i", 0.0384, 0.9044, 0.6299], ["O", "2i", 0.1403, 0.1807, 0.9213], ["O", "2i", 0.1555, 0.4464, 0.6037], ["O", "2i", 0.2546, 0.7862, 0.1711], ["O", "2i", 0.3643, 0.5061, 0.8604], ["O", "2i", 0.3885, 0.1295, 0.238], ["O", "2i", 0.4524, 0.8, 0.4364]], "relaxed_in": "r²SCAN", "starting_structure": "a calculated one from the Materials Project"}, "ground_state": {"method": "r²SCAN", "program": "dft", "energy_above_hull_meV_per_atom": 0, "magnetic_order": "none"}, "notes_on_the_results": {"notes": ["The lines at 75, 116 and 714 cm⁻¹ move too unevenly on the two sides to have a single slope. Squeezing and stretching give Grüneisen parameters of 2.29 and −1.27 at 75 cm⁻¹; 0.30 and −1.19 at 116 cm⁻¹; −0.37 and −0.16 at 714 cm⁻¹. Any other figure for such a line is the mean of the two sides', and counts as no value.", "A separate calculation of its harmonic spectrum, by frozen waves, found no imaginary mode at its own wavevectors."]}, "run_times": {"this_property": ["r²SCAN relaxation in a fixed cell, 11 runs (22 atoms, 150 k-points): from 18 s (2 steps) to 41 s (6 steps) on 16 vCPUs, summing to 5.7 min.", "r²SCAN DFPT Γ-point phonons with their ground state, 3 runs (22 atoms, 36 k-points): 40 to 71 s each on 16 vCPUs, summing to 2.6 min.", "Together these used 2.2 vCPU-hours."]}}